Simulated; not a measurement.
{"material": "Ti₂N on Ga₂AsSb(110)", "family": "metallic compounds on III–V and II–VI semiconductors", "design": {"semiconductor": "Ga2AsSb", "face": "(110)", "contact": "Ti2N"}, "name": "Ti₂N on Ga₂AsSb(110)", "semiconductor": "Ga2AsSb", "semiconductor_face": "(110)", "contact": "Ti2N", "contact_structure": "relaxed from COD 1100031", "contact_space_group": "P4_2/mnm", "spin": "none, so any magnetic order is left out", "terminating_element": null, "segregated_element": null, "method": "Periodic cells of alternating semiconductor and contact, each with two interfaces and its own orientation of the contact, which takes the strain. The learned potential PET-MAD chose each cell's endings and arrangement. Our DFT code then relaxed all but the semiconductor's middle in r²SCAN (PAW, 480 eV). A barrier joins r²SCAN's Fermi level to the bulk's HSE06 band edges through the electrostatic potential in that middle, with spin–orbit coupling in the valence edge. It and the interface energy are means of the cell's two interfaces. The interface energy is against the bulk semiconductor and the strained contact, whose strain energy is the learned potential's, at the chemical potentials given, which are in the middle of any range that is left free, and against the pure element for any added atoms. That with no reservoir has each cell at the potentials that favour it least, of those that the two crystals allow with the difference between the two mixed elements held as given. A relaxation has settled once its forces are under 0.12 eV/Å and the next step promises under 0.03 eV, or once they are under 0.35 eV/Å and two steps have gained under 0.03 eV.", "check_against_measurements": {"summary": "This method failed its comparison with measurements on such contacts. Against 47 published barriers of cleanly laid contacts on III–V crystals, nearly all pure metals and two on an antimony-covered face, it was 0.30 eV off (root mean square), and 0.19 eV too low on average. The difference between two contacts on one crystal was 0.22 eV off, which is worse than the 0.17 eV of predicting none, though the difference between two semiconductors under one metal did beat that. These compounds, the ordered alloys and interface energies are unchecked. So these values are this method's, and aren't known to be a real contact's.", "properties": {}}, "notes": ["arsenic's chemical potential is against its layers as r²SCAN relaxed them, which lie much further apart than in grey arsenic", "every interface is clean and at 0 K; the search lets the outer 3 to 4 Å of each crystal mix, which for a reactive metal can take up most or all of the contact, as that may be only 11 Å thick", "the search is short and can miss the lowest arrangement, and the barriers have no image lowering or band bending", "the k-mesh is shifted to leave out the zone's centre, so states at a band's very edge aren't sampled; a negative barrier means that the Fermi level lies in the band, and its size is rough", "VASP supplied the band edges' small steps from the k-mesh to the true extrema, and the spin–orbit shift", "the two mixed elements' chemical potentials differ as the energies of formation of GaAs and GaSb do, or as nearly as the contact allows", "Ga₂AsSb is an ordered crystal, which stands for the alloy with equal parts", "a parent compound's calculated gap is 0.2 to 0.4 eV too narrow, so this crystal's is probably narrower than the real alloy's"], "caution": "Some of these results are doubtful; see the notes after them.", "electron_barrier_eV": 0.02, "hole_barrier_eV": 0.39, "hse06_band_gap_eV": 0.41, "interface_energy_J_per_m2": 1.04, "interface_energy_with_no_reservoir_J_per_m2": 1.54, "values_are": "means over the cells", "cells_without_a_result": 0, "barrier_standard_error_eV": 0.1, "barrier_standard_error_is": "from the difference between a cell's two interfaces", "chemical_potentials_against_the_elements_eV": {"Ga": -0.2, "As": -0.63, "Sb": -0.2, "Ti": -1.1, "N": -2.2}, "cells": [{"contact_face": "(111)", "contact_strains_percent": [6.2, -3.9], "area_angstrom2": 98.6, "formula": "As28Ga50N33Sb24Ti73", "electron_barrier_eV": -0.04, "hole_barrier_eV": 0.45, "interface_energy_J_per_m2": 1.22, "rough_electron_barriers_at_the_semiconductors_upper_and_lower_faces_from_the_field_in_its_middle_eV": [0.17, -0.25], "k_mesh": [4, 2, 1], "largest_force_eV_per_angstrom": 0.105, "relaxation_settled": true, "thickest_mixed_layer_angstrom": 0.8, "contact_atoms": 106, "contact_atoms_over_3.6_angstrom_from_the_semiconductors": 68, "structure_from_the_learned_potential": {"lattice_angstrom": [[4.176, 5.905, 0.0], [-12.527, 5.905, 0.0], [2.879, 0.996, 39.953]], "species": ["Ti", "Ti", "Ti", "Ti", "Ti", "Ti", "N", "N", "N", "Ti", "Ti", "Ti", "Ti", "Ti", "Ti", "N", "N", "N", "Ti", "Ti", "Ti", "Ti", "Ti", "Ti", "N", "N", "N", "Ti", "Ti", "Ti", "Ti", "Ti", "Ti", "As", "Ga", "Ga", "Ti", "As", "As", "Ga", "Ga", "As", "Ga", "Sb", "Sb", "Ga", "Sb", "Ga", "Sb", "Ga", "As", "As", "As", "Ga", "As", "Ga", "Ga", "Ga", "Ga", "Ga", "Ga", "Ga", "Sb", "Sb", "Sb", "Sb", "As", "Ga", "As", "Ga", "As", "Ga", "As", "Ga", "Ga", "Sb", "Ga", "Sb", "Ga", "Sb", "Ga", "Sb", "As", "Ga", "As", "Ga", "As", "Ga", "As", "Ga", "Ga", "Sb", "Ga", "Sb", "Ga", "Sb", "Ga", "Sb", "As", "Ga", "As", "Ga", "As", "Ga", "As", "Ga", "Ga", "Sb", "Ga", "Sb", "Ga", "Sb", "Ga", "Sb", "As", "As", "As", "As", "Ga", "Ga", "Ga", "Ga", "Ga", "Ga", "Ga", "Ga", "Sb", "Sb", "Sb", "Ga", "Sb", "As", "As", "Ga", "As", "As", "Ti", "Ti", "Ti", "Ti", "Ti", "Ti", "N", "N", "N", "Ti", "Ti", "Ti", "Ti", "Ti", "Ti", "N", "N", "N", "Ti", "Ti", "Ti", "Ti", "Ti", "Ti", "N", "N", "N", "Ti", "Ti", "Ti", "Ti", "Ti", "Ti", "N", "N", "N", "Ti", "Ti", "Ti", "Ti", "Ti", "Ti", "N", "N", "N", "Ti", "Ti", "Ti", "Ti", "Ti", "Ti", "N", "N", "N", "Ti", "Ti", "Ti", "Ti", "Ti", "Ti", "N", "N", "N", "Ti", "Ti", "Ti", "Ti", "Ti", "Ti", "N", "N", "N"], "cartesian_positions_angstrom": [[-4.969, 6.226, -18.258], [1.23, 3.23, -18.272], [-4.321, 3.251, -18.275], [0.59, 6.211, -18.244], [-5.718, 9.173, -18.232], [-10.548, 6.222, -18.196], [-0.499, 4.311, -18.11], [-6.033, 4.324, -18.064], [-7.45, 10.227, -17.986], [-2.962, 8.344, -17.925], [-1.603, 2.418, -17.898], [-7.776, 5.394, -17.901], [3.321, 5.385, -17.87], [-2.243, 5.39, -17.892], [-8.535, 8.326, -17.801], [-4.729, 7.882, -16.95], [-10.36, 7.859, -16.896], [-3.379, 1.93, -16.897], [-1.044, 7.299, -16.183], [-6.519, 7.23, -16.109], [-0.344, 4.459, -16.101], [0.349, 1.391, -16.061], [-5.846, 4.482, -15.992], [-7.311, 10.459, -15.931], [-7.573, 5.483, -15.883], [-2.065, 5.462, -15.84], [3.445, 5.492, -15.819], [-3.07, 3.58, -15.671], [-4.306, 9.536, -15.65], [-3.811, 6.557, -15.646], [-10.109, 9.566, -15.636], [1.712, 6.467, -15.585], [-9.346, 6.496, -15.57], [-8.11, 8.459, -14.654], [-2.346, 8.378, -14.184], [-1.211, 2.591, -14.114], [-1.765, 5.584, -13.84], [-4.304, 4.806, -13.762], [0.753, 4.683, -13.732], [-5.327, 8.167, -13.735], [-11.243, 7.96, -13.738], [-5.641, 10.683, -13.638], [-8.549, 5.698, -11.64], [-2.029, 1.659, -11.654], [-2.108, 7.445, -11.644], [0.134, 5.886, -11.516], [-6.345, 7.224, -11.538], [-4.197, 5.74, -11.441], [-10.426, 7.491, -11.323], [-8.378, 12.06, -10.844], [-8.374, 4.385, -9.496], [-0.002, 4.545, -9.399], [-4.149, 4.391, -9.386], [-6.243, 8.874, -9.456], [-8.325, 10.285, -9.248], [-2.077, 8.967, -9.426], [-2.035, 3.094, -9.436], [-10.484, 9.094, -9.287], [-8.356, 5.765, -7.342], [-4.185, 5.789, -7.303], [0.007, 5.855, -7.274], [-8.337, 11.74, -7.227], [-2.065, 1.506, -7.337], [-2.106, 7.385, -7.334], [-6.274, 7.355, -7.323], [-10.425, 7.387, -7.304], [-8.351, 4.429, -5.22], [-6.264, 8.96, -5.22], [-4.176, 4.429, -5.22], [-6.264, 3.055, -5.22], [-8.351, 10.334, -5.22], [2.088, 3.055, -5.22], [0.0, 4.429, -5.22], [-2.088, 3.055, -5.22], [-8.351, 5.803, -3.132], [-6.264, 7.381, -3.132], [-4.176, 5.803, -3.132], [-2.088, 7.381, -3.132], [-8.351, 11.708, -3.132], [-10.439, 7.381, -3.132], [0.0, 5.803, -3.132], [-2.088, 1.476, -3.132], [-8.351, 4.429, -1.044], [-6.264, 8.96, -1.044], [-4.176, 4.429, -1.044], [-6.264, 3.055, -1.044], [-8.351, 10.334, -1.044], [2.088, 3.055, -1.044], [0.0, 4.429, -1.044], [-2.088, 3.055, -1.044], [-8.351, 5.803, 1.044], [-6.264, 7.381, 1.044], [-4.176, 5.803, 1.044], [-2.088, 7.381, 1.044], [-8.351, 11.708, 1.044], [-10.439, 7.381, 1.044], [0.0, 5.803, 1.044], [-2.088, 1.476, 1.044], [-8.351, 4.429, 3.132], [-6.264, 8.96, 3.132], [-4.176, 4.429, 3.132], [-6.264, 3.055, 3.132], [-8.351, 10.334, 3.132], [2.088, 3.055, 3.132], [0.0, 4.429, 3.132], [-2.088, 3.055, 3.132], [-8.351, 5.803, 5.22], [-6.264, 7.381, 5.22], [-4.176, 5.803, 5.22], [-2.088, 7.381, 5.22], [-8.351, 11.708, 5.22], [-10.439, 7.381, 5.22], [0.0, 5.803, 5.22], [-2.088, 1.476, 5.22], [-8.341, 10.298, 7.14], [-0.02, 4.428, 7.219], [-8.337, 4.39, 7.259], [-4.177, 4.321, 7.288], [-10.439, 8.978, 7.296], [-6.264, 8.943, 7.366], [-2.067, 2.976, 7.385], [-2.117, 8.854, 7.444], [-8.376, 11.839, 9.002], [-0.018, 5.963, 9.135], [-8.529, 5.511, 9.437], [-3.89, 5.38, 9.48], [-10.403, 7.432, 9.449], [-2.034, 1.521, 9.605], [-2.146, 7.415, 9.808], [-6.396, 8.612, 9.802], [-6.227, 6.124, 10.588], [-8.036, 10.214, 10.841], [-0.303, 4.248, 10.875], [2.027, 3.519, 11.327], [-4.72, 9.638, 11.308], [-3.651, 3.708, 11.448], [-1.559, 2.608, 12.502], [-2.2, 5.575, 12.613], [-2.87, 8.46, 12.652], [-7.854, 5.545, 12.752], [3.343, 5.642, 12.751], [-8.488, 8.447, 12.779], [1.641, 6.678, 12.872], [-9.495, 6.633, 12.911], [-3.861, 6.71, 12.903], [-5.622, 7.742, 13.035], [-6.435, 10.716, 13.06], [-0.08, 7.665, 13.061], [-11.235, 7.575, 13.126], [-5.017, 4.958, 13.12], [0.574, 4.883, 13.147], [-6.798, 4.252, 13.93], [-1.26, 4.253, 13.93], [-8.221, 10.141, 13.991], [-3.747, 6.749, 14.932], [1.818, 6.741, 14.93], [-3.025, 3.817, 14.919], [-9.348, 6.698, 14.972], [2.534, 3.778, 14.954], [-4.393, 9.697, 14.974], [-5.492, 7.813, 15.095], [0.068, 7.822, 15.079], [-11.091, 7.777, 15.122], [-0.288, 2.952, 15.273], [-1.017, 5.919, 15.26], [-6.579, 5.926, 15.27], [-5.828, 2.996, 15.288], [-7.216, 8.871, 15.313], [-7.963, 11.763, 15.305], [-2.787, 5.415, 16.241], [-8.346, 5.407, 16.275], [2.775, 5.398, 16.254], [-10.897, 7.853, 17.161], [0.249, 7.866, 17.133], [-5.32, 7.857, 17.16], [0.976, 4.93, 17.172], [-4.578, 4.946, 17.196], [-5.962, 10.825, 17.229], [-0.098, 3.029, 17.344], [-5.649, 3.046, 17.354], [-7.043, 8.936, 17.378], [-1.165, 1.129, 17.549], [-2.549, 7.053, 17.546], [-8.114, 7.038, 17.568], [-1.819, 4.106, 17.568], [-7.373, 4.119, 17.599], [-8.778, 9.996, 17.591], [-4.336, 6.573, 18.506], [-9.9, 6.553, 18.516], [1.224, 6.56, 18.483], [0.09, 3.096, 19.402], [-5.472, 3.113, 19.404], [-6.865, 9.006, 19.434], [-0.558, 6.075, 19.427], [-6.124, 6.082, 19.469], [-11.697, 6.072, 19.448], [-1.633, 4.177, 19.617], [-7.2, 4.189, 19.656], [-8.598, 10.076, 19.63], [-2.706, 2.276, 19.799], [-4.102, 8.2, 19.819], [-9.668, 8.169, 19.82], [-3.348, 5.268, 19.833], [-8.931, 5.26, 19.892], [2.197, 5.243, 19.823], [-5.888, 7.733, 20.779], [1.065, 1.798, 20.747], [-0.318, 7.708, 20.728]]}, "structure_relaxed_in_r2scan": {"lattice_angstrom": [[4.176, 5.905, 0.0], [-12.527, 5.905, 0.0], [2.752, 1.495, 40.0]], "species": ["Ti", "Ti", "Ti", "Ti", "Ti", "Ti", "N", "N", "N", "Ti", "Ti", "Ti", "Ti", "Ti", "Ti", "N", "N", "N", "Ti", "Ti", "Ti", "Ti", "Ti", "Ti", "N", "N", "N", "Ti", "Ti", "Ti", "Ti", "Ti", "Ti", "As", "Ga", "Ga", "Ti", "As", "As", "Ga", "Ga", "As", "Ga", "Sb", "Sb", "Ga", "Sb", "Ga", "Sb", "Ga", "As", "As", "As", "Ga", "As", "Ga", "Ga", "Ga", "Ga", "Ga", "Ga", "Ga", "Sb", "Sb", "Sb", "Sb", "As", "Ga", "As", "Ga", "As", "Ga", "As", "Ga", "Ga", "Sb", "Ga", "Sb", "Ga", "Sb", "Ga", "Sb", "As", "Ga", "As", "Ga", "As", "Ga", "As", "Ga", "Ga", "Sb", "Ga", "Sb", "Ga", "Sb", "Ga", "Sb", "As", "Ga", "As", "Ga", "As", "Ga", "As", "Ga", "Ga", "Sb", "Ga", "Sb", "Ga", "Sb", "Ga", "Sb", "As", "As", "As", "As", "Ga", "Ga", "Ga", "Ga", "Ga", "Ga", "Ga", "Ga", "Sb", "Sb", "Sb", "Ga", "Sb", "As", "As", "Ga", "As", "As", "Ti", "Ti", "Ti", "Ti", "Ti", "Ti", "N", "N", "N", "Ti", "Ti", "Ti", "Ti", "Ti", "Ti", "N", "N", "N", "Ti", "Ti", "Ti", "Ti", "Ti", "Ti", "N", "N", "N", "Ti", "Ti", "Ti", "Ti", "Ti", "Ti", "N", "N", "N", "Ti", "Ti", "Ti", "Ti", "Ti", "Ti", "N", "N", "N", "Ti", "Ti", "Ti", "Ti", "Ti", "Ti", "N", "N", "N", "Ti", "Ti", "Ti", "Ti", "Ti", "Ti", "N", "N", "N", "Ti", "Ti", "Ti", "Ti", "Ti", "Ti", "N", "N", "N"], "cartesian_positions_angstrom": [[-4.742, 5.866, -18.148], [1.342, 2.88, -18.261], [-4.24, 2.83, -18.279], [0.816, 5.85, -18.141], [-5.612, 8.799, -18.261], [-10.322, 5.894, -18.166], [-0.332, 4.003, -18.049], [-5.872, 4.015, -18.071], [-7.264, 9.932, -18.026], [-2.865, 8.098, -17.991], [-1.496, 2.19, -17.984], [-7.546, 5.179, -17.912], [3.591, 5.182, -17.9], [-1.987, 5.21, -17.848], [-8.418, 8.095, -17.915], [-4.57, 7.617, -16.947], [-10.14, 7.593, -16.904], [-3.199, 1.672, -16.914], [-0.687, 6.894, -15.924], [-6.326, 6.981, -16.009], [-0.31, 3.944, -15.998], [0.668, 1.104, -15.986], [-5.762, 4.103, -16.005], [-7.098, 10.127, -15.969], [-7.41, 5.269, -15.877], [-1.919, 5.197, -15.767], [3.711, 5.265, -15.855], [-3.034, 3.411, -15.758], [-4.248, 9.377, -15.76], [-3.55, 6.43, -15.639], [-9.948, 9.391, -15.716], [2.144, 6.458, -15.666], [-9.09, 6.331, -15.558], [-8.015, 8.273, -14.534], [-2.23, 8.189, -14.132], [-1.544, 2.433, -13.896], [-1.908, 5.271, -13.706], [-4.419, 4.766, -13.839], [0.792, 5.204, -13.962], [-5.188, 8.13, -13.744], [-11.512, 8.437, -13.806], [-5.578, 10.624, -13.683], [-8.545, 5.782, -11.751], [-2.124, 1.593, -11.488], [-2.115, 7.388, -11.595], [0.039, 5.795, -11.502], [-6.268, 7.218, -11.562], [-4.162, 5.649, -11.447], [-10.46, 7.63, -11.524], [-8.329, 12.114, -10.833], [-8.39, 4.464, -9.524], [-0.014, 4.508, -9.357], [-4.185, 4.365, -9.348], [-6.214, 8.888, -9.486], [-8.31, 10.284, -9.276], [-2.138, 8.963, -9.421], [-2.066, 3.094, -9.349], [-10.485, 9.061, -9.346], [-8.35, 5.766, -7.353], [-4.2, 5.791, -7.297], [-0.009, 5.848, -7.272], [-8.319, 11.723, -7.242], [-2.062, 1.479, -7.301], [-2.122, 7.39, -7.329], [-6.271, 7.378, -7.341], [-10.413, 7.396, -7.327], [-8.351, 4.429, -5.22], [-6.264, 8.96, -5.22], [-4.176, 4.429, -5.22], [-6.264, 3.055, -5.22], [-8.351, 10.334, -5.22], [2.088, 3.055, -5.22], [0.0, 4.429, -5.22], [-2.088, 3.055, -5.22], [-8.351, 5.803, -3.132], [-6.264, 7.381, -3.132], [-4.176, 5.803, -3.132], [-2.088, 7.381, -3.132], [-8.351, 11.708, -3.132], [-10.439, 7.381, -3.132], [0.0, 5.803, -3.132], [-2.088, 1.476, -3.132], [-8.351, 4.429, -1.044], [-6.264, 8.96, -1.044], [-4.176, 4.429, -1.044], [-6.264, 3.055, -1.044], [-8.351, 10.334, -1.044], [2.088, 3.055, -1.044], [0.0, 4.429, -1.044], [-2.088, 3.055, -1.044], [-8.351, 5.803, 1.044], [-6.264, 7.381, 1.044], [-4.176, 5.803, 1.044], [-2.088, 7.381, 1.044], [-8.351, 11.708, 1.044], [-10.439, 7.381, 1.044], [0.0, 5.803, 1.044], [-2.088, 1.476, 1.044], [-8.351, 4.429, 3.132], [-6.264, 8.96, 3.132], [-4.176, 4.429, 3.132], [-6.264, 3.055, 3.132], [-8.351, 10.334, 3.132], [2.088, 3.055, 3.132], [0.0, 4.429, 3.132], [-2.088, 3.055, 3.132], [-8.351, 5.803, 5.22], [-6.264, 7.381, 5.22], [-4.176, 5.803, 5.22], [-2.088, 7.381, 5.22], [-8.351, 11.708, 5.22], [-10.439, 7.381, 5.22], [0.0, 5.803, 5.22], [-2.088, 1.476, 5.22], [-8.334, 10.291, 7.142], [-0.017, 4.436, 7.231], [-8.335, 4.386, 7.238], [-4.177, 4.321, 7.254], [-10.439, 8.988, 7.289], [-6.252, 8.932, 7.372], [-2.063, 2.973, 7.403], [-2.118, 8.848, 7.462], [-8.373, 11.837, 9.013], [-0.022, 5.989, 9.156], [-8.517, 5.508, 9.428], [-3.924, 5.385, 9.454], [-10.398, 7.423, 9.413], [-2.022, 1.528, 9.645], [-2.192, 7.41, 9.816], [-6.424, 8.596, 9.81], [-6.235, 6.13, 10.63], [-8.076, 10.169, 10.841], [-0.343, 4.268, 10.893], [2.024, 3.472, 11.268], [-4.739, 9.67, 11.278], [-3.669, 3.734, 11.37], [-1.596, 2.63, 12.558], [-2.237, 5.552, 12.641], [-2.852, 8.455, 12.691], [-7.898, 5.525, 12.785], [3.287, 5.637, 12.737], [-8.513, 8.45, 12.878], [1.617, 6.7, 12.891], [-9.543, 6.641, 12.917], [-3.874, 6.722, 12.89], [-5.588, 7.791, 13.06], [-6.476, 10.767, 13.034], [-0.066, 7.721, 13.093], [-11.23, 7.648, 13.163], [-5.01, 4.972, 13.123], [0.566, 4.875, 13.146], [-6.782, 4.272, 13.941], [-1.243, 4.267, 13.956], [-8.23, 10.193, 14.007], [-3.789, 6.716, 14.951], [1.785, 6.714, 14.953], [-2.963, 3.805, 14.994], [-9.4, 6.668, 15.0], [2.581, 3.773, 15.021], [-4.333, 9.694, 15.024], [-5.488, 7.86, 15.106], [0.073, 7.845, 15.115], [-11.095, 7.805, 15.174], [-0.246, 3.027, 15.311], [-1.048, 5.973, 15.224], [-6.614, 6.001, 15.215], [-5.772, 3.076, 15.302], [-7.174, 8.972, 15.317], [-8.007, 11.834, 15.272], [-2.766, 5.48, 16.261], [-8.337, 5.47, 16.291], [2.783, 5.466, 16.287], [-10.942, 7.861, 17.195], [0.207, 7.88, 17.166], [-5.363, 7.866, 17.173], [1.052, 4.971, 17.286], [-4.495, 4.984, 17.276], [-5.886, 10.872, 17.318], [-0.087, 3.114, 17.381], [-5.633, 3.128, 17.377], [-7.029, 9.018, 17.396], [-1.22, 1.269, 17.524], [-2.597, 7.189, 17.504], [-8.168, 7.187, 17.523], [-1.741, 4.277, 17.607], [-7.285, 4.295, 17.615], [-8.696, 10.176, 17.623], [-4.312, 6.687, 18.528], [-9.882, 6.669, 18.548], [1.24, 6.667, 18.528], [0.04, 3.145, 19.45], [-5.509, 3.152, 19.446], [-6.903, 9.071, 19.458], [-0.456, 6.162, 19.556], [-6.02, 6.167, 19.569], [-11.605, 6.16, 19.562], [-1.606, 4.32, 19.662], [-7.165, 4.325, 19.678], [-8.569, 10.23, 19.677], [-2.749, 2.474, 19.756], [-4.14, 8.398, 19.761], [-9.698, 8.372, 19.775], [-3.255, 5.502, 19.869], [-8.83, 5.497, 19.901], [2.297, 5.487, 19.89], [-5.851, 7.901, 20.803], [1.097, 1.972, 20.786], [-0.282, 7.867, 20.792]]}}, {"contact_face": "(111)", "contact_strains_percent": [4.4, -2.3], "area_angstrom2": 98.6, "formula": "As28Ga51N34Sb24Ti73", "electron_barrier_eV": -0.01, "hole_barrier_eV": 0.42, "interface_energy_J_per_m2": 1.09, "rough_electron_barriers_at_the_semiconductors_upper_and_lower_faces_from_the_field_in_its_middle_eV": [-0.19, 0.17], "k_mesh": [4, 2, 1], "largest_force_eV_per_angstrom": 0.056, "relaxation_settled": true, "thickest_mixed_layer_angstrom": 0.5, "contact_atoms": 107, "contact_atoms_over_3.6_angstrom_from_the_semiconductors": 69, "structure_from_the_learned_potential": {"lattice_angstrom": [[0.0, 5.905, 0.0], [-16.703, 0.0, 0.0], [-3.799, -0.367, 40.534]], "species": ["Ti", "Ti", "Ti", "N", "N", "N", "Ti", "Ti", "N", "Ti", "Ti", "N", "N", "Ti", "Ti", "Ti", "Ti", "Ti", "N", "Ti", "Ti", "Ti", "As", "Ga", "As", "As", "As", "Ga", "Ga", "Sb", "Ga", "Ga", "Ga", "Sb", "Ga", "Sb", "Sb", "Ga", "As", "As", "As", "As", "Ga", "Ga", "Ga", "Ga", "Ga", "Ga", "Ga", "Sb", "Sb", "Sb", "Sb", "As", "Ga", "As", "Ga", "As", "Ga", "As", "Ga", "Ga", "Sb", "Ga", "Sb", "Ga", "Sb", "Ga", "Sb", "As", "Ga", "As", "Ga", "As", "Ga", "As", "Ga", "Ga", "Sb", "Ga", "Sb", "Ga", "Sb", "Ga", "Sb", "As", "Ga", "As", "Ga", "As", "Ga", "As", "Ga", "Ga", "Sb", "Ga", "Sb", "Ga", "Sb", "Ga", "Sb", "As", "As", "As", "As", "Ga", "Ga", "Ga", "Ga", "Ga", "Ga", "Ga", "Sb", "Sb", "Sb", "Ga", "Sb", "As", "As", "Ti", "Ga", "Ga", "Ga", "As", "Ga", "As", "Ti", "Ti", "Ti", "Ti", "Ti", "Ti", "Ti", "N", "Ti", "Ti", "N", "N", "Ti", "Ti", "Ti", "N", "N", "N", "Ti", "Ti", "Ti", "N", "N", "Ti", "Ti", "N", "Ti", "Ti", "Ti", "Ti", "Ti", "Ti", "Ti", "N", "N", "N", "Ti", "Ti", "Ti", "Ti", "Ti", "Ti", "Ti", "Ti", "Ti", "N", "N", "N", "Ti", "Ti", "Ti", "N", "N", "N", "Ti", "Ti", "Ti", "Ti", "Ti", "Ti", "Ti", "Ti", "Ti", "N", "N", "N", "Ti", "Ti", "Ti", "N", "N", "N", "Ti", "Ti", "Ti", "Ti", "Ti", "Ti", "Ti", "Ti", "Ti", "N", "N", "N"], "cartesian_positions_angstrom": [[-10.023, 4.587, -17.729], [-15.644, 0.593, -17.663], [-4.502, 2.564, -17.592], [-7.894, 1.562, -16.674], [-2.365, 5.353, -16.549], [-13.434, 3.498, -16.667], [-11.319, 0.496, -15.827], [-16.653, 2.558, -15.705], [-10.108, 4.687, -15.725], [-6.168, 1.443, -15.579], [-5.774, 4.244, -15.552], [-15.629, 0.745, -15.607], [-4.516, 2.513, -15.527], [-13.918, 1.73, -15.646], [-0.713, 5.83, -15.398], [-11.753, 3.61, -15.509], [-2.792, 3.572, -15.453], [-8.647, 5.997, -15.499], [-1.7, 1.767, -15.39], [-3.401, 0.811, -15.33], [-8.781, 3.119, -15.479], [-14.628, 4.794, -15.446], [-12.774, 5.5, -13.872], [-10.32, 1.914, -13.839], [-4.147, 5.012, -13.686], [-0.012, 4.234, -13.565], [-7.573, 4.824, -13.597], [-14.44, 3.117, -13.472], [-7.482, 2.356, -13.444], [-2.12, 1.748, -11.891], [-0.17, 5.909, -11.54], [-4.01, 5.938, -11.403], [-12.564, 5.881, -11.378], [-14.662, 1.527, -11.413], [-8.173, 5.729, -11.264], [-6.205, 1.521, -11.374], [-10.346, 1.301, -11.334], [-2.063, 3.009, -9.572], [-0.048, 4.505, -9.428], [-4.125, 4.458, -9.399], [-12.561, 4.385, -9.404], [-8.331, 4.35, -9.276], [-10.442, 3.042, -9.37], [-14.708, 3.113, -9.35], [-6.204, 3.11, -9.319], [-12.546, 5.791, -7.318], [-4.118, 5.8, -7.304], [-0.038, 5.814, -7.307], [-8.341, 5.824, -7.274], [-2.082, 1.529, -7.37], [-14.636, 1.474, -7.306], [-10.454, 1.458, -7.291], [-6.222, 1.457, -7.292], [-12.527, 4.429, -5.22], [-14.615, 3.055, -5.22], [-8.351, 4.429, -5.22], [-10.439, 3.055, -5.22], [-4.176, 4.429, -5.22], [-6.264, 3.055, -5.22], [-16.703, 4.429, -5.22], [-2.088, 3.055, -5.22], [-12.527, 5.803, -3.132], [-14.615, 1.476, -3.132], [-8.351, 5.803, -3.132], [-10.439, 1.476, -3.132], [-4.176, 5.803, -3.132], [-6.264, 1.476, -3.132], [-16.703, 5.803, -3.132], [-2.088, 1.476, -3.132], [-12.527, 4.429, -1.044], [-14.615, 3.055, -1.044], [-8.351, 4.429, -1.044], [-10.439, 3.055, -1.044], [-4.176, 4.429, -1.044], [-6.264, 3.055, -1.044], [-16.703, 4.429, -1.044], [-2.088, 3.055, -1.044], [-12.527, 5.803, 1.044], [-14.615, 1.476, 1.044], [-8.351, 5.803, 1.044], [-10.439, 1.476, 1.044], [-4.176, 5.803, 1.044], [-6.264, 1.476, 1.044], [-16.703, 5.803, 1.044], [-2.088, 1.476, 1.044], [-12.527, 4.429, 3.132], [-14.615, 3.055, 3.132], [-8.351, 4.429, 3.132], [-10.439, 3.055, 3.132], [-4.176, 4.429, 3.132], [-6.264, 3.055, 3.132], [-16.703, 4.429, 3.132], [-2.088, 3.055, 3.132], [-12.527, 5.803, 5.22], [-14.615, 1.476, 5.22], [-8.351, 5.803, 5.22], [-10.439, 1.476, 5.22], [-4.176, 5.803, 5.22], [-6.264, 1.476, 5.22], [-16.703, 5.803, 5.22], [-2.088, 1.476, 5.22], [-12.51, 4.349, 7.214], [-4.157, 4.449, 7.296], [-0.038, 4.406, 7.322], [-8.372, 4.491, 7.399], [-6.272, 3.131, 7.27], [-14.629, 3.075, 7.27], [-10.403, 3.068, 7.289], [-2.126, 3.037, 7.304], [-12.398, 5.706, 9.21], [-0.043, 5.902, 9.295], [-4.186, 5.797, 9.387], [-6.258, 1.485, 9.311], [-14.526, 1.373, 9.341], [-10.496, 1.561, 9.444], [-8.374, 5.905, 9.54], [-2.106, 1.591, 9.485], [-4.24, 4.402, 11.512], [-11.832, 4.751, 11.537], [-14.393, 4.972, 11.547], [-1.942, 3.214, 11.636], [-11.697, 2.222, 11.714], [-5.978, 2.261, 11.747], [-0.294, 5.224, 11.719], [-14.422, 2.02, 11.875], [-8.369, 5.684, 12.078], [-10.084, 4.338, 13.423], [-10.002, 1.41, 13.496], [-4.247, 2.727, 13.563], [-15.886, 3.574, 13.559], [-7.11, 4.045, 13.672], [-15.659, 0.572, 13.572], [-12.649, 6.101, 13.608], [-14.309, 4.886, 13.592], [-1.514, 1.932, 13.825], [-4.756, 5.728, 13.686], [-3.159, 0.919, 13.718], [-8.678, 2.839, 13.726], [-12.987, 3.232, 13.764], [-1.98, 5.028, 13.803], [-7.288, 1.243, 13.879], [-10.838, 5.927, 14.666], [-5.332, 4.05, 14.765], [-16.449, 2.028, 14.794], [-14.312, 4.921, 15.664], [-8.77, 2.91, 15.767], [-3.183, 0.982, 15.805], [-13.019, 3.162, 15.83], [-1.928, 5.1, 15.888], [-9.113, 5.884, 15.874], [-14.686, 1.974, 15.851], [-7.476, 1.199, 15.946], [-5.849, 2.424, 15.967], [-11.421, 4.407, 15.915], [-3.607, 3.982, 15.942], [-0.27, 0.378, 15.938], [-11.724, 1.439, 16.024], [-0.67, 3.375, 16.093], [-6.242, 5.366, 16.121], [-4.119, 2.346, 17.105], [-15.217, 0.353, 17.026], [-9.674, 4.303, 17.06], [-7.549, 1.276, 18.018], [-1.951, 5.219, 17.977], [-13.094, 3.224, 17.914], [-4.641, 0.679, 18.217], [-15.747, 4.596, 18.133], [-10.205, 2.672, 18.212], [-7.944, 4.25, 18.216], [-2.388, 2.288, 18.22], [-13.481, 0.293, 18.127], [-6.305, 5.432, 18.23], [-0.716, 3.439, 18.16], [-11.835, 1.48, 18.12], [-5.074, 3.66, 18.436], [-16.177, 1.677, 18.363], [-10.582, 5.647, 18.376], [-2.911, 0.637, 19.336], [-14.019, 4.558, 19.261], [-8.475, 2.61, 19.364], [-6.324, 5.513, 20.319], [-0.725, 3.531, 20.222], [-11.898, 1.527, 20.212], [-3.416, 4.857, 20.417], [-14.55, 2.901, 20.377], [-9.013, 0.953, 20.492], [-6.769, 2.579, 20.544], [-1.198, 0.61, 20.465], [-12.299, 4.508, 20.404], [-5.105, 3.737, 20.526], [-16.216, 1.745, 20.426], [-10.656, 5.686, 20.472], [-3.907, 1.934, 20.705], [-14.992, 5.88, 20.604], [-9.412, 3.931, 20.699], [-1.708, 4.83, 21.555], [-12.832, 2.857, 21.522], [-7.284, 0.894, 21.664], [-5.089, 3.872, 22.616], [-16.238, 1.855, 22.511], [-10.752, 5.717, 22.568], [-2.178, 3.128, 22.639], [-13.374, 1.231, 22.661], [-7.828, 5.12, 22.772], [-5.63, 0.963, 22.949], [-16.724, 4.808, 22.714], [-11.121, 2.787, 22.7], [-3.903, 2.066, 22.773], [-15.05, 5.981, 22.651], [-9.498, 3.98, 22.826]]}, "structure_relaxed_in_r2scan": {"lattice_angstrom": [[0.0, 5.905, 0.0], [-16.703, 0.0, 0.0], [-3.848, -0.341, 40.544]], "species": ["Ti", "Ti", "Ti", "N", "N", "N", "Ti", "Ti", "N", "Ti", "Ti", "N", "N", "Ti", "Ti", "Ti", "Ti", "Ti", "N", "Ti", "Ti", "Ti", "As", "Ga", "As", "As", "As", "Ga", "Ga", "Sb", "Ga", "Ga", "Ga", "Sb", "Ga", "Sb", "Sb", "Ga", "As", "As", "As", "As", "Ga", "Ga", "Ga", "Ga", "Ga", "Ga", "Ga", "Sb", "Sb", "Sb", "Sb", "As", "Ga", "As", "Ga", "As", "Ga", "As", "Ga", "Ga", "Sb", "Ga", "Sb", "Ga", "Sb", "Ga", "Sb", "As", "Ga", "As", "Ga", "As", "Ga", "As", "Ga", "Ga", "Sb", "Ga", "Sb", "Ga", "Sb", "Ga", "Sb", "As", "Ga", "As", "Ga", "As", "Ga", "As", "Ga", "Ga", "Sb", "Ga", "Sb", "Ga", "Sb", "Ga", "Sb", "As", "As", "As", "As", "Ga", "Ga", "Ga", "Ga", "Ga", "Ga", "Ga", "Sb", "Sb", "Sb", "Ga", "Sb", "As", "As", "Ti", "Ga", "Ga", "Ga", "As", "Ga", "As", "Ti", "Ti", "Ti", "Ti", "Ti", "Ti", "Ti", "N", "Ti", "Ti", "N", "N", "Ti", "Ti", "Ti", "N", "N", "N", "Ti", "Ti", "Ti", "N", "N", "Ti", "Ti", "N", "Ti", "Ti", "Ti", "Ti", "Ti", "Ti", "Ti", "N", "N", "N", "Ti", "Ti", "Ti", "Ti", "Ti", "Ti", "Ti", "Ti", "Ti", "N", "N", "N", "Ti", "Ti", "Ti", "N", "N", "N", "Ti", "Ti", "Ti", "Ti", "Ti", "Ti", "Ti", "Ti", "Ti", "N", "N", "N", "Ti", "Ti", "Ti", "N", "N", "N", "Ti", "Ti", "Ti", "Ti", "Ti", "Ti", "Ti", "Ti", "Ti", "N", "N", "N"], "cartesian_positions_angstrom": [[-10.002, 4.561, -17.733], [-15.596, 0.583, -17.68], [-4.452, 2.565, -17.643], [-7.854, 1.538, -16.714], [-2.356, 5.348, -16.585], [-13.4, 3.501, -16.653], [-11.231, 0.504, -15.835], [-16.627, 2.551, -15.739], [-10.049, 4.672, -15.725], [-6.141, 1.474, -15.655], [-5.745, 4.244, -15.584], [-15.618, 0.753, -15.606], [-4.464, 2.546, -15.569], [-13.884, 1.731, -15.668], [-0.683, 5.811, -15.44], [-11.714, 3.661, -15.508], [-2.737, 3.578, -15.444], [-8.555, 5.936, -15.539], [-1.665, 1.748, -15.423], [-3.378, 0.819, -15.369], [-8.789, 3.058, -15.488], [-14.561, 4.8, -15.414], [-12.706, 5.553, -13.868], [-10.348, 1.956, -13.809], [-4.163, 5.085, -13.709], [-0.057, 4.246, -13.56], [-7.583, 4.76, -13.567], [-14.55, 3.075, -13.471], [-7.398, 2.309, -13.479], [-2.157, 1.74, -11.874], [-0.193, 5.9, -11.539], [-4.051, 5.928, -11.388], [-12.57, 5.875, -11.374], [-14.687, 1.507, -11.41], [-8.206, 5.726, -11.268], [-6.232, 1.504, -11.341], [-10.37, 1.327, -11.328], [-2.074, 3.014, -9.56], [-0.07, 4.512, -9.418], [-4.134, 4.456, -9.378], [-12.58, 4.387, -9.393], [-8.347, 4.358, -9.26], [-10.458, 3.052, -9.372], [-14.725, 3.12, -9.361], [-6.219, 3.117, -9.311], [-12.553, 5.797, -7.319], [-4.129, 5.809, -7.296], [-0.041, 5.827, -7.3], [-8.349, 5.835, -7.271], [-2.089, 1.532, -7.361], [-14.643, 1.482, -7.311], [-10.463, 1.466, -7.294], [-6.229, 1.46, -7.288], [-12.527, 4.429, -5.22], [-14.615, 3.055, -5.22], [-8.351, 4.429, -5.22], [-10.439, 3.055, -5.22], [-4.176, 4.429, -5.22], [-6.264, 3.055, -5.22], [-16.703, 4.429, -5.22], [-2.088, 3.055, -5.22], [-12.527, 5.803, -3.132], [-14.615, 1.476, -3.132], [-8.351, 5.803, -3.132], [-10.439, 1.476, -3.132], [-4.176, 5.803, -3.132], [-6.264, 1.476, -3.132], [-16.703, 5.803, -3.132], [-2.088, 1.476, -3.132], [-12.527, 4.429, -1.044], [-14.615, 3.055, -1.044], [-8.351, 4.429, -1.044], [-10.439, 3.055, -1.044], [-4.176, 4.429, -1.044], [-6.264, 3.055, -1.044], [-16.703, 4.429, -1.044], [-2.088, 3.055, -1.044], [-12.527, 5.803, 1.044], [-14.615, 1.476, 1.044], [-8.351, 5.803, 1.044], [-10.439, 1.476, 1.044], [-4.176, 5.803, 1.044], [-6.264, 1.476, 1.044], [-16.703, 5.803, 1.044], [-2.088, 1.476, 1.044], [-12.527, 4.429, 3.132], [-14.615, 3.055, 3.132], [-8.351, 4.429, 3.132], [-10.439, 3.055, 3.132], [-4.176, 4.429, 3.132], [-6.264, 3.055, 3.132], [-16.703, 4.429, 3.132], [-2.088, 3.055, 3.132], [-12.527, 5.803, 5.22], [-14.615, 1.476, 5.22], [-8.351, 5.803, 5.22], [-10.439, 1.476, 5.22], [-4.176, 5.803, 5.22], [-6.264, 1.476, 5.22], [-16.703, 5.803, 5.22], [-2.088, 1.476, 5.22], [-12.53, 4.328, 7.197], [-4.152, 4.441, 7.285], [-0.05, 4.418, 7.331], [-8.374, 4.504, 7.391], [-6.278, 3.136, 7.279], [-14.656, 3.068, 7.271], [-10.401, 3.068, 7.289], [-2.124, 3.02, 7.328], [-12.426, 5.698, 9.187], [-0.056, 5.889, 9.338], [-4.198, 5.81, 9.37], [-6.264, 1.504, 9.308], [-14.546, 1.379, 9.336], [-10.527, 1.551, 9.413], [-8.384, 5.918, 9.535], [-2.112, 1.597, 9.538], [-4.314, 4.396, 11.477], [-11.822, 4.76, 11.547], [-14.399, 4.985, 11.56], [-2.057, 3.26, 11.64], [-11.681, 2.216, 11.688], [-5.98, 2.182, 11.76], [-0.271, 5.171, 11.766], [-14.411, 2.027, 11.831], [-8.352, 5.714, 12.057], [-10.044, 4.418, 13.379], [-10.03, 1.507, 13.594], [-4.209, 2.7, 13.543], [-15.83, 3.54, 13.595], [-7.089, 4.033, 13.66], [-15.602, 0.58, 13.567], [-12.609, 6.055, 13.62], [-14.268, 4.877, 13.588], [-1.456, 1.909, 13.8], [-4.728, 5.719, 13.7], [-3.124, 0.916, 13.706], [-8.682, 2.89, 13.734], [-12.972, 3.173, 13.785], [-1.958, 5.039, 13.833], [-7.276, 1.242, 13.874], [-10.833, 5.906, 14.678], [-5.314, 4.045, 14.744], [-16.414, 2.012, 14.791], [-14.311, 4.909, 15.672], [-8.708, 2.909, 15.767], [-3.146, 0.984, 15.804], [-13.008, 3.147, 15.851], [-1.904, 5.092, 15.903], [-9.117, 5.916, 15.865], [-14.689, 1.977, 15.877], [-7.442, 1.186, 15.937], [-5.81, 2.405, 15.922], [-11.396, 4.368, 15.898], [-3.594, 3.985, 15.915], [-0.274, 0.389, 15.934], [-11.754, 1.42, 16.016], [-0.668, 3.371, 16.084], [-6.239, 5.344, 16.112], [-4.099, 2.347, 17.087], [-15.223, 0.35, 17.04], [-9.667, 4.296, 17.041], [-7.514, 1.275, 18.009], [-1.945, 5.215, 17.994], [-13.07, 3.223, 17.926], [-4.618, 0.667, 18.205], [-15.748, 4.596, 18.147], [-10.183, 2.643, 18.18], [-7.954, 4.259, 18.214], [-2.387, 2.288, 18.227], [-13.494, 0.295, 18.146], [-6.289, 5.426, 18.203], [-0.72, 3.446, 18.171], [-11.834, 1.473, 18.124], [-5.067, 3.659, 18.404], [-16.195, 1.669, 18.366], [-10.608, 5.623, 18.367], [-2.917, 0.645, 19.334], [-14.03, 4.565, 19.267], [-8.473, 2.611, 19.336], [-6.315, 5.513, 20.296], [-0.728, 3.541, 20.242], [-11.88, 1.542, 20.219], [-3.436, 4.89, 20.423], [-14.554, 2.914, 20.373], [-9.005, 0.95, 20.452], [-6.779, 2.58, 20.506], [-1.221, 0.629, 20.467], [-12.331, 4.532, 20.41], [-5.107, 3.742, 20.51], [-16.224, 1.761, 20.435], [-10.659, 5.686, 20.453], [-3.918, 1.952, 20.687], [-15.029, 5.886, 20.601], [-9.444, 3.924, 20.663], [-1.716, 4.846, 21.56], [-12.843, 2.871, 21.52], [-7.288, 0.906, 21.626], [-5.123, 3.874, 22.606], [-16.239, 1.888, 22.512], [-10.728, 5.732, 22.548], [-2.189, 3.159, 22.668], [-13.365, 1.22, 22.64], [-7.837, 5.156, 22.737], [-5.624, 0.956, 22.904], [-16.745, 4.83, 22.744], [-11.144, 2.82, 22.72], [-3.921, 2.088, 22.76], [-15.07, 6.005, 22.657], [-9.499, 3.996, 22.794]]}}, {"contact_face": "(110)", "contact_strains_percent": [0.4, -6.8], "area_angstrom2": 98.6, "formula": "As28Ga53N32Sb24Ti68", "electron_barrier_eV": 0.1, "hole_barrier_eV": 0.31, "interface_energy_J_per_m2": 0.8, "rough_electron_barriers_at_the_semiconductors_upper_and_lower_faces_from_the_field_in_its_middle_eV": [0.2, 0.01], "k_mesh": [4, 2, 1], "largest_force_eV_per_angstrom": 0.131, "relaxation_settled": true, "thickest_mixed_layer_angstrom": 0.0, "contact_atoms": 100, "contact_atoms_over_3.6_angstrom_from_the_semiconductors": 49, "structure_from_the_learned_potential": {"lattice_angstrom": [[4.176, 5.905, 0.0], [-12.527, 5.905, 0.0], [-1.921, 3.786, 38.777]], "species": ["Ti", "Ti", "Ti", "Ti", "N", "N", "N", "N", "N", "N", "N", "N", "Ti", "N", "N", "Ti", "Ti", "Ti", "Ti", "Ti", "Ti", "Ti", "Ti", "Ti", "Ti", "N", "Ti", "Ti", "Ti", "Ga", "Ga", "Ga", "As", "Ga", "As", "Ga", "As", "As", "Sb", "Ga", "Sb", "Ga", "Sb", "Sb", "Ga", "Ga", "As", "As", "Ga", "As", "As", "Ga", "Ga", "Ga", "Ga", "Ga", "Ga", "Ga", "Sb", "Sb", "Sb", "Sb", "As", "Ga", "As", "Ga", "As", "Ga", "As", "Ga", "Ga", "Sb", "Ga", "Sb", "Ga", "Sb", "Ga", "Sb", "As", "Ga", "As", "Ga", "As", "Ga", "As", "Ga", "Ga", "Sb", "Ga", "Sb", "Ga", "Sb", "Ga", "Sb", "As", "Ga", "As", "Ga", "As", "Ga", "As", "Ga", "Ga", "Sb", "Ga", "Sb", "Ga", "Sb", "Ga", "Sb", "As", "As", "As", "Ga", "As", "Ga", "Ga", "Ga", "Sb", "Ga", "Ga", "Ga", "Sb", "Ga", "Sb", "Sb", "Ga", "As", "Ga", "As", "As", "Ga", "Ga", "As", "Ti", "Ti", "Ti", "Ti", "Ti", "N", "Ti", "Ti", "Ti", "Ti", "Ti", "Ti", "Ti", "Ti", "N", "N", "N", "Ti", "N", "N", "N", "Ti", "N", "N", "N", "N", "Ti", "Ti", "Ti", "Ti", "Ti", "Ti", "Ti", "Ti", "Ti", "Ti", "Ti", "Ti", "Ti", "Ti", "Ti", "Ti", "Ti", "Ti", "Ti", "Ti", "N", "N", "N", "N", "N", "N", "N", "N", "N", "N", "Ti", "Ti", "Ti", "Ti", "Ti", "Ti", "Ti", "Ti", "Ti", "Ti", "Ti", "Ti", "Ti", "Ti", "Ti"], "cartesian_positions_angstrom": [[-1.629, 6.606, -17.058], [-3.301, 9.0, -17.074], [0.055, 4.242, -17.174], [3.553, 6.352, -16.624], [-5.311, 9.423, -16.902], [0.15, 7.718, -16.881], [-0.279, 2.347, -16.927], [-3.63, 7.061, -16.79], [1.782, 5.314, -16.802], [-1.94, 4.65, -16.828], [-7.39, 6.487, -16.734], [-9.083, 8.867, -16.755], [-9.149, 5.428, -17.025], [-5.723, 4.126, -16.768], [-11.144, 5.874, -16.74], [-7.282, 9.844, -16.54], [-5.619, 7.546, -16.52], [-3.951, 5.106, -16.557], [-10.83, 7.811, -16.962], [-2.232, 2.729, -16.529], [0.715, 6.403, -15.401], [-8.375, 7.59, -15.32], [-6.507, 5.323, -15.287], [2.643, 4.209, -15.311], [-5.083, 2.774, -15.316], [-1.344, 6.769, -14.942], [-1.586, 4.866, -14.767], [-3.296, 7.027, -14.706], [-11.069, 5.848, -14.614], [-0.953, 0.872, -14.06], [-3.877, 9.356, -14.324], [-5.949, 7.786, -13.888], [-7.769, 9.575, -13.847], [-11.23, 8.268, -13.956], [-8.665, 5.621, -13.668], [-2.785, 2.652, -13.887], [-4.209, 4.785, -13.781], [0.627, 4.625, -13.505], [-2.065, 7.443, -11.813], [-8.271, 11.728, -11.499], [-2.091, 1.561, -11.509], [0.029, 5.845, -11.366], [-10.481, 7.53, -11.43], [-6.164, 7.322, -11.329], [-4.065, 5.806, -11.328], [-8.386, 6.016, -11.202], [-8.368, 10.357, -9.416], [-8.339, 4.412, -9.362], [-2.103, 8.872, -9.557], [-4.163, 4.337, -9.371], [-0.006, 4.5, -9.305], [-6.266, 9.025, -9.371], [-2.032, 3.1, -9.355], [-10.475, 9.052, -9.318], [-8.338, 11.711, -7.304], [-4.175, 5.781, -7.312], [-8.328, 5.802, -7.289], [-0.021, 5.86, -7.245], [-2.114, 7.404, -7.357], [-6.254, 7.386, -7.317], [-10.425, 7.379, -7.308], [-2.07, 1.473, -7.31], [-8.351, 4.429, -5.22], [-6.264, 8.96, -5.22], [-4.176, 4.429, -5.22], [-6.264, 3.055, -5.22], [-8.351, 10.334, -5.22], [2.088, 3.055, -5.22], [0.0, 4.429, -5.22], [-2.088, 3.055, -5.22], [-8.351, 5.803, -3.132], [-6.264, 7.381, -3.132], [-4.176, 5.803, -3.132], [-2.088, 7.381, -3.132], [-8.351, 11.708, -3.132], [-10.439, 7.381, -3.132], [0.0, 5.803, -3.132], [-2.088, 1.476, -3.132], [-8.351, 4.429, -1.044], [-6.264, 8.96, -1.044], [-4.176, 4.429, -1.044], [-6.264, 3.055, -1.044], [-8.351, 10.334, -1.044], [2.088, 3.055, -1.044], [0.0, 4.429, -1.044], [-2.088, 3.055, -1.044], [-8.351, 5.803, 1.044], [-6.264, 7.381, 1.044], [-4.176, 5.803, 1.044], [-2.088, 7.381, 1.044], [-8.351, 11.708, 1.044], [-10.439, 7.381, 1.044], [0.0, 5.803, 1.044], [-2.088, 1.476, 1.044], [-8.351, 4.429, 3.132], [-6.264, 8.96, 3.132], [-4.176, 4.429, 3.132], [-6.264, 3.055, 3.132], [-8.351, 10.334, 3.132], [2.088, 3.055, 3.132], [0.0, 4.429, 3.132], [-2.088, 3.055, 3.132], [-8.351, 5.803, 5.22], [-6.264, 7.381, 5.22], [-4.176, 5.803, 5.22], [-2.088, 7.381, 5.22], [-8.351, 11.708, 5.22], [-10.439, 7.381, 5.22], [0.0, 5.803, 5.22], [-2.088, 1.476, 5.22], [-4.188, 4.338, 7.178], [-8.405, 4.469, 7.343], [0.054, 4.449, 7.328], [-2.16, 9.0, 7.269], [-8.366, 10.332, 7.28], [-6.271, 8.977, 7.286], [-2.048, 3.037, 7.342], [-10.431, 8.932, 7.382], [-2.213, 7.259, 9.253], [0.102, 6.049, 9.255], [-4.121, 5.411, 9.364], [-8.314, 5.798, 9.5], [-6.149, 7.276, 9.284], [-8.409, 11.839, 9.235], [-2.031, 1.786, 9.638], [-10.446, 7.454, 9.653], [-3.726, 3.68, 11.201], [-7.939, 4.618, 11.849], [-1.79, 8.112, 11.666], [-0.18, 5.448, 11.831], [-8.393, 10.5, 11.341], [-6.97, 8.33, 11.523], [1.508, 2.76, 12.036], [-4.997, 6.059, 12.165], [-1.265, 3.187, 12.688], [-2.64, 5.722, 12.73], [-6.164, 10.511, 12.831], [0.161, 0.706, 12.861], [-4.387, 8.298, 12.8], [-1.708, 1.297, 12.952], [-8.727, 8.983, 13.462], [0.455, 7.63, 13.346], [1.99, 5.288, 13.373], [-7.172, 6.516, 13.416], [-5.63, 4.069, 13.419], [-6.333, 8.645, 15.159], [-0.664, 5.345, 14.605], [1.019, 2.986, 14.599], [-9.781, 9.962, 14.888], [-4.737, 2.847, 14.8], [-0.991, 3.433, 14.82], [-8.008, 10.974, 15.231], [-2.659, 5.804, 14.818], [-8.118, 7.617, 14.829], [-6.012, 10.585, 14.932], [-4.661, 6.272, 14.984], [-4.325, 8.21, 14.886], [-11.906, 6.985, 14.881], [1.035, 6.35, 14.914], [-6.441, 5.244, 14.866], [-2.322, 7.744, 14.628], [-9.912, 6.61, 14.608], [-3.002, 3.885, 15.106], [-1.376, 1.527, 15.08], [-4.027, 10.152, 14.703], [-5.693, 3.968, 16.304], [-7.381, 6.349, 16.32], [-9.082, 8.651, 16.338], [1.771, 5.104, 16.349], [0.108, 7.488, 16.318], [-3.992, 8.426, 16.951], [-5.643, 10.822, 16.991], [-11.513, 7.259, 16.969], [-0.649, 3.706, 16.949], [-2.319, 6.051, 16.917], [-5.052, 6.128, 18.094], [-6.723, 8.499, 18.11], [-8.392, 10.842, 18.144], [2.465, 7.294, 18.118], [-3.368, 3.751, 18.101], [-7.038, 6.573, 18.415], [-8.718, 8.923, 18.443], [2.141, 5.377, 18.447], [0.477, 7.74, 18.416], [-5.361, 4.207, 18.393], [-3.283, 7.143, 18.38], [-4.945, 9.515, 18.422], [-10.797, 5.971, 18.433], [0.046, 2.432, 18.417], [-1.6, 4.779, 18.401], [-1.524, 8.188, 18.684], [-7.358, 4.644, 18.694], [-9.031, 7.004, 18.742], [1.818, 3.457, 18.751], [0.15, 5.823, 18.727], [-4.244, 8.218, 19.863], [-5.916, 10.577, 19.896], [-11.77, 7.051, 19.854], [-0.893, 3.505, 19.898], [-2.571, 5.869, 19.817], [-6.683, 6.844, 20.504], [-8.36, 9.196, 20.546], [2.484, 5.63, 20.552], [0.834, 7.986, 20.518], [-5.0, 4.466, 20.481]]}, "structure_relaxed_in_r2scan": {"lattice_angstrom": [[4.176, 5.905, 0.0], [-12.527, 5.905, 0.0], [-2.166, 3.686, 38.729]], "species": ["Ti", "Ti", "Ti", "Ti", "N", "N", "N", "N", "N", "N", "N", "N", "Ti", "N", "N", "Ti", "Ti", "Ti", "Ti", "Ti", "Ti", "Ti", "Ti", "Ti", "Ti", "N", "Ti", "Ti", "Ti", "Ga", "Ga", "Ga", "As", "Ga", "As", "Ga", "As", "As", "Sb", "Ga", "Sb", "Ga", "Sb", "Sb", "Ga", "Ga", "As", "As", "Ga", "As", "As", "Ga", "Ga", "Ga", "Ga", "Ga", "Ga", "Ga", "Sb", "Sb", "Sb", "Sb", "As", "Ga", "As", "Ga", "As", "Ga", "As", "Ga", "Ga", "Sb", "Ga", "Sb", "Ga", "Sb", "Ga", "Sb", "As", "Ga", "As", "Ga", "As", "Ga", "As", "Ga", "Ga", "Sb", "Ga", "Sb", "Ga", "Sb", "Ga", "Sb", "As", "Ga", "As", "Ga", "As", "Ga", "As", "Ga", "Ga", "Sb", "Ga", "Sb", "Ga", "Sb", "Ga", "Sb", "As", "As", "As", "Ga", "As", "Ga", "Ga", "Ga", "Sb", "Ga", "Ga", "Ga", "Sb", "Ga", "Sb", "Sb", "Ga", "As", "Ga", "As", "As", "Ga", "Ga", "As", "Ti", "Ti", "Ti", "Ti", "Ti", "N", "Ti", "Ti", "Ti", "Ti", "Ti", "Ti", "Ti", "Ti", "N", "N", "N", "Ti", "N", "N", "N", "Ti", "N", "N", "N", "N", "Ti", "Ti", "Ti", "Ti", "Ti", "Ti", "Ti", "Ti", "Ti", "Ti", "Ti", "Ti", "Ti", "Ti", "Ti", "Ti", "Ti", "Ti", "Ti", "Ti", "N", "N", "N", "N", "N", "N", "N", "N", "N", "N", "Ti", "Ti", "Ti", "Ti", "Ti", "Ti", "Ti", "Ti", "Ti", "Ti", "Ti", "Ti", "Ti", "Ti", "Ti"], "cartesian_positions_angstrom": [[-1.667, 6.501, -16.955], [-3.339, 8.907, -16.963], [0.004, 4.134, -16.995], [3.509, 6.227, -16.758], [-5.33, 9.322, -16.809], [0.106, 7.609, -16.797], [-0.312, 2.25, -16.784], [-3.656, 6.973, -16.728], [1.737, 5.21, -16.756], [-1.971, 4.55, -16.731], [-7.426, 6.371, -16.72], [-9.124, 8.745, -16.712], [-9.183, 5.316, -16.853], [-5.744, 4.02, -16.705], [-11.182, 5.767, -16.64], [-7.325, 9.735, -16.663], [-5.663, 7.423, -16.641], [-3.985, 4.997, -16.642], [-10.876, 7.706, -16.765], [-2.287, 2.621, -16.537], [0.676, 6.313, -15.337], [-8.388, 7.478, -15.266], [-6.511, 5.249, -15.252], [2.625, 4.137, -15.285], [-5.128, 2.658, -15.22], [-1.398, 6.642, -14.902], [-1.589, 4.741, -14.66], [-3.366, 6.912, -14.679], [-11.132, 5.774, -14.512], [-0.975, 0.829, -14.141], [-3.809, 9.264, -14.264], [-5.922, 7.705, -13.922], [-7.72, 9.455, -13.93], [-11.247, 8.242, -13.913], [-8.687, 5.503, -13.634], [-2.834, 2.511, -13.799], [-4.194, 4.688, -13.802], [0.635, 4.578, -13.396], [-2.034, 7.419, -11.813], [-8.301, 11.668, -11.666], [-2.055, 1.586, -11.433], [0.08, 5.854, -11.297], [-10.517, 7.48, -11.424], [-6.146, 7.3, -11.36], [-4.02, 5.816, -11.226], [-8.384, 5.983, -11.215], [-8.384, 10.376, -9.47], [-8.345, 4.408, -9.346], [-2.124, 8.859, -9.552], [-4.188, 4.321, -9.307], [-0.017, 4.502, -9.252], [-6.289, 9.033, -9.406], [-2.043, 3.115, -9.308], [-10.489, 9.063, -9.357], [-8.324, 11.691, -7.331], [-4.191, 5.805, -7.29], [-8.332, 5.803, -7.285], [-0.014, 5.866, -7.224], [-2.113, 7.403, -7.35], [-6.266, 7.409, -7.333], [-10.423, 7.387, -7.336], [-2.053, 1.461, -7.297], [-8.351, 4.429, -5.22], [-6.264, 8.96, -5.22], [-4.176, 4.429, -5.22], [-6.264, 3.055, -5.22], [-8.351, 10.334, -5.22], [2.088, 3.055, -5.22], [0.0, 4.429, -5.22], [-2.088, 3.055, -5.22], [-8.351, 5.803, -3.132], [-6.264, 7.381, -3.132], [-4.176, 5.803, -3.132], [-2.088, 7.381, -3.132], [-8.351, 11.708, -3.132], [-10.439, 7.381, -3.132], [0.0, 5.803, -3.132], [-2.088, 1.476, -3.132], [-8.351, 4.429, -1.044], [-6.264, 8.96, -1.044], [-4.176, 4.429, -1.044], [-6.264, 3.055, -1.044], [-8.351, 10.334, -1.044], [2.088, 3.055, -1.044], [0.0, 4.429, -1.044], [-2.088, 3.055, -1.044], [-8.351, 5.803, 1.044], [-6.264, 7.381, 1.044], [-4.176, 5.803, 1.044], [-2.088, 7.381, 1.044], [-8.351, 11.708, 1.044], [-10.439, 7.381, 1.044], [0.0, 5.803, 1.044], [-2.088, 1.476, 1.044], [-8.351, 4.429, 3.132], [-6.264, 8.96, 3.132], [-4.176, 4.429, 3.132], [-6.264, 3.055, 3.132], [-8.351, 10.334, 3.132], [2.088, 3.055, 3.132], [0.0, 4.429, 3.132], [-2.088, 3.055, 3.132], [-8.351, 5.803, 5.22], [-6.264, 7.381, 5.22], [-4.176, 5.803, 5.22], [-2.088, 7.381, 5.22], [-8.351, 11.708, 5.22], [-10.439, 7.381, 5.22], [0.0, 5.803, 5.22], [-2.088, 1.476, 5.22], [-4.198, 4.341, 7.169], [-8.409, 4.457, 7.295], [0.057, 4.424, 7.31], [-2.162, 8.996, 7.266], [-8.369, 10.339, 7.294], [-6.282, 8.968, 7.293], [-2.064, 3.038, 7.347], [-10.424, 8.895, 7.42], [-2.2, 7.228, 9.212], [0.132, 6.057, 9.217], [-4.172, 5.445, 9.358], [-8.287, 5.774, 9.444], [-6.177, 7.314, 9.318], [-8.384, 11.822, 9.293], [-2.011, 1.8, 9.661], [-10.426, 7.452, 9.721], [-3.736, 3.772, 11.252], [-7.862, 4.559, 11.703], [-1.756, 8.194, 11.56], [-0.128, 5.41, 11.855], [-8.309, 10.53, 11.442], [-6.816, 8.377, 11.635], [1.27, 3.06, 11.946], [-4.981, 6.092, 12.245], [-1.369, 3.192, 12.67], [-2.577, 5.824, 12.746], [-5.985, 10.584, 12.875], [0.304, 0.827, 12.815], [-4.292, 8.333, 12.85], [-1.654, 1.303, 12.939], [-8.83, 8.831, 13.394], [0.443, 7.591, 13.344], [2.076, 5.314, 13.365], [-7.253, 6.427, 13.403], [-5.668, 4.036, 13.426], [-6.346, 8.627, 15.033], [-0.63, 5.354, 14.693], [1.009, 3.006, 14.672], [-9.76, 9.946, 14.85], [-4.722, 2.848, 14.792], [-1.002, 3.426, 14.804], [-7.996, 10.956, 15.092], [-2.657, 5.791, 14.82], [-8.105, 7.583, 14.841], [-6.003, 10.554, 14.942], [-4.65, 6.246, 14.949], [-4.339, 8.166, 14.913], [-11.894, 6.984, 14.867], [1.069, 6.352, 14.89], [-6.444, 5.227, 14.878], [-2.301, 7.742, 14.773], [-9.878, 6.587, 14.785], [-2.979, 3.874, 14.999], [-1.348, 1.514, 15.034], [-4.003, 10.106, 14.889], [-5.612, 4.002, 16.315], [-7.301, 6.374, 16.332], [-9.012, 8.705, 16.324], [1.841, 5.14, 16.332], [0.202, 7.524, 16.316], [-4.191, 8.257, 16.98], [-5.858, 10.646, 17.001], [-11.69, 7.111, 16.964], [-0.822, 3.561, 16.949], [-2.497, 5.902, 16.93], [-5.174, 6.022, 18.263], [-6.848, 8.389, 18.273], [-8.516, 10.747, 18.288], [2.346, 7.202, 18.292], [-3.483, 3.655, 18.295], [-7.174, 6.456, 18.425], [-8.85, 8.813, 18.433], [2.016, 5.275, 18.44], [0.346, 7.639, 18.425], [-5.493, 4.091, 18.409], [-3.415, 7.029, 18.402], [-5.087, 9.4, 18.441], [-10.935, 5.87, 18.429], [-0.08, 2.335, 18.421], [-1.73, 4.68, 18.416], [-1.661, 8.067, 18.532], [-7.508, 4.52, 18.539], [-9.17, 6.885, 18.589], [1.681, 3.347, 18.584], [0.014, 5.708, 18.557], [-4.341, 8.148, 19.883], [-6.015, 10.515, 19.893], [-11.847, 7.002, 19.846], [-0.946, 3.469, 19.92], [-2.634, 5.821, 19.846], [-7.022, 6.571, 20.518], [-8.684, 8.94, 20.543], [2.143, 5.365, 20.554], [0.474, 7.712, 20.531], [-5.359, 4.21, 20.503]]}}], "notes_on_the_results": {"notes": ["at electron barriers under 0.19 eV the Fermi level is inside r²SCAN's own conduction band, whose electrons may hold the barrier up", "the search could add or remove atoms at the chemical potentials given, as if from a reservoir, and the interface energy includes what that gained; had the two crystals been their only source, with pure elements left over or the alloy's proportions shifted, the same cells would give 1.54 J/m², or less if those elements reacted in turn"]}, "run_times": ["structure search with the learned potential PET-MAD, 3 runs (205 to 210 atoms): 727 to 976 s each on 16 vCPUs (AMD EPYC, Intel Xeon).", "r²SCAN relaxation in our DFT code, 3 runs (205 to 210 atoms): 370 to 602 s each on 60 vCPUs (AMD EPYC, Intel Xeon).", "r²SCAN single point in our DFT code (208 atoms): 570 s on 60 vCPUs (AMD EPYC).", "r²SCAN single point in our DFT code, 2 runs (205 to 210 atoms): 126 to 136 s each on 60 vCPUs (AMD EPYC)."]}